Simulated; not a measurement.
{"formula": "Zr4AlSi", "space_group": "I422", "property": "plasma frequency and Fermi velocity", "method": {"name": "r²SCAN", "program": "The DFT code and BoltzTraP2 26.3.1", "known_error": "In our tests on 28 metals, its plasma frequencies missed the measured ones by 13% in the median and were mostly too high, most of all in the magnets Fe and FeSn, at 1.7 and 2.6 times the measured."}, "notes": ["BoltzTraP2 interpolated the bands from 405 irreducible k-points. The sums over the Fermi surface are at 300 K, without spin–orbit coupling. The plasma frequency is Drude's, unscreened. All electrons are taken to have one mean free path λ, which isn't calculated. Correlations that make electrons heavier are left out."], "values": {"plasma_frequency_eV": 3.32, "rms_fermi_velocity_1e5_m_per_s": 3.34, "resistivity_times_mean_free_path_1e-16_ohm_m2": 15.6, "lowest_plasma_frequency_eV": 3.24, "highest_plasma_frequency_eV": 3.48, "resistivity_times_mean_free_path_along_best_axis_1e-16_ohm_m2": 14.9, "resistivity_times_mean_free_path_along_worst_axis_1e-16_ohm_m2": 15.9}, "structure": {"cell": {"a": 6.712, "c": 5.372}, "sites": [["Zr", "8j", 0.1544, 0.6544, 0.25], ["Al", "2a", 0, 0, 0], ["Si", "2b", 0, 0, 0.5]], "relaxed_in": "r²SCAN", "starting_structure": "a calculated one, made by putting other elements into a structure from the Materials Project or the Crystallography Open Database and relaxing it with the learned potential PET-OMat"}, "ground_state": {"method": "r²SCAN", "program": "dft", "energy_above_hull_meV_per_atom": 17, "magnetic_order": "none"}, "notes_on_the_results": {"notes": ["The plasma frequency is 3.24 eV in the ab plane and 3.48 along c, with a root mean square of 3.32. On their own k-mesh, these sums have 0.76 states per eV and atom at the Fermi level.", "The resistivity times λ is 15.9 × 10⁻¹⁶ Ω m² in the ab plane and 14.9 along c, with a harmonic mean of 15.6."]}, "run_times": {"this_property": ["r²SCAN single point with band energies, 2 runs (6 atoms, 360 k-points): 11 s (bands at 75 k-points) and 17 s (bands at 163 k-points) on 4 vCPUs (AMD EPYC).", "r²SCAN single point with band energies, 3 runs (6 atoms, 360 k-points): from 9 s to 12 s (both of those: bands at 320 k-points) on 16 vCPUs (AMD EPYC), summing to 31 s.", "BoltzTraP2, band interpolation and Boltzmann transport, 3 runs (6 atoms, 5 bands): from 4 s (75 irreducible k-points) to 4 s (405 irreducible k-points) on 4 vCPUs (AMD EPYC), summing to 12 s.", "Together these used 11 vCPU-minutes."]}}